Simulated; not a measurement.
{"formula": "Mo6Ga31", "space_group": "P-1", "property": "orbital make-up of the electronic states", "method": {"name": "r²SCAN, with Löwdin's projections of the states", "program": "our DFT code", "known_error": "In our tests on 61 crystals, our DFT code and VASP agreed within 0.05 eV on a centre and 1 point on a share nine times in ten, but another choice of orbitals often changes a share by 10 to 60% of itself, and typically moves a centre by 0.1 eV, or by 0.3 for an early metal's d and 0.7 for a metal's p."}, "notes": ["Our DFT code projects the states on free atoms' orbitals, made orthogonal by Löwdin's method, and our own script averages over energy, so counts and shares are approximate.", "A shell's centre is the mean energy of the middle 80% of its filled states, over all its element's atoms, and its marks are the means around their 10% and 90% points. Its count includes its share of the bonds, so a formally empty shell has one too.", "Energies are from the Fermi level, and states are counted down to −17 eV. A shell may have gaps between its marks, so its centre is a mean and needn't be a level. Weight in a distant band can pull a mark far out, and the centre too.", "Densities of states are of both spins, and are converged to about 5%, except beside narrow peaks and in dips. Those at the Fermi level are averaged over about 0.1 eV, so beside a steep edge they take in its tail.", "The rest of the states lies in shells that aren't named, such as most elements' outer s, or in no orbital, as between the atoms. Most metals' empty p shells aren't projected on, so their neighbours' counts and shares take in part of that weight."], "values": {"filled_shells": {"Mo 4d": {"electrons_per_atom": 5.7, "centre_eV": -2.9, "lower_mark_eV": -6.0, "upper_mark_eV": -1.0}, "Ga 4s": {"electrons_per_atom": 1.1, "centre_eV": -6.57, "lower_mark_eV": -10.1, "upper_mark_eV": -2.9}, "Ga 4p": {"electrons_per_atom": 1.9, "centre_eV": -4.09, "lower_mark_eV": -8.9, "upper_mark_eV": -0.9}}, "states_at_the_fermi_level_per_eV_per_atom": 0.3, "mean_states_per_eV_per_atom_in_ranges_from_the_fermi_level": {"−1.5 to 0 eV": 0.3, "−0.3 to 0 eV": 0.35, "0 to 0.3 eV": 0.32, "0 to 1.5 eV": 0.42}, "shares_at_the_fermi_level_percent": {"Ga 4p": 58, "Mo 4d": 30, "Ga 4s": 10, "the rest": 2}, "states_at_the_fermi_level_per_eV_per_atom_of_its_element": {"Mo 4d": 0.55, "Ga 4s": 0.035, "Ga 4p": 0.21}}, "structure": {"cell": {"a": 9.501, "b": 9.477, "c": 14.471, "alpha": 80.85, "beta": 87.46, "gamma": 85.3}, "sites": [["Mo", "2i", 0.0619, 0.271, 0.2537], ["Mo", "2i", 0.1692, 0.7946, 0.1245], ["Mo", "2i", 0.1866, 0.3304, 0.5907], ["Mo", "2i", 0.3042, 0.8413, 0.4724], ["Mo", "2i", 0.3043, 0.3932, 0.9298], ["Mo", "2i", 0.4269, 0.9089, 0.8082], ["Ga", "1a", 0, 0, 0], ["Ga", "1e", 0.5, 0.5, 0], ["Ga", "1f", 0.5, 0, 0.5], ["Ga", "1g", 0, 0.5, 0.5], ["Ga", "2i", 0.0167, 0.2384, 0.7366], ["Ga", "2i", 0.0474, 0.7873, 0.4354], ["Ga", "2i", 0.071, 0.5313, 0.6713], ["Ga", "2i", 0.0793, 0.2621, 0.9169], ["Ga", "2i", 0.0855, 0.0384, 0.1748], ["Ga", "2i", 0.1127, 0.5664, 0.8505], ["Ga", "2i", 0.1085, 0.8246, 0.6074], ["Ga", "2i", 0.1487, 0.0402, 0.3641], ["Ga", "2i", 0.1619, 0.3143, 0.0847], ["Ga", "2i", 0.1689, 0.848, 0.7849], ["Ga", "2i", 0.1691, 0.5246, 0.2137], ["Ga", "2i", 0.2056, 0.3343, 0.4015], ["Ga", "2i", 0.2139, 0.5987, 0.0214], ["Ga", "2i", 0.2107, 0.0784, 0.5362], ["Ga", "2i", 0.2651, 0.8861, 0.9594], ["Ga", "2i", 0.2767, 0.7258, 0.3104], ["Ga", "2i", 0.2784, 0.1095, 0.7073], ["Ga", "2i", 0.3013, 0.5656, 0.5179], ["Ga", "2i", 0.3327, 0.4018, 0.733], ["Ga", "2i", 0.3406, 0.2365, 0.2449], ["Ga", "2i", 0.3499, 0.1436, 0.8788], ["Ga", "2i", 0.3698, 0.951, 0.1438], ["Ga", "2i", 0.3993, 0.6287, 0.8255], ["Ga", "2i", 0.4061, 0.7872, 0.6468], ["Ga", "2i", 0.4321, 0.6622, 0.1456], ["Ga", "2i", 0.4326, 0.9586, 0.3267], ["Ga", "2i", 0.4288, 0.4715, 0.3206], ["Ga", "2i", 0.4384, 0.2174, 0.0523], ["Ga", "2i", 0.4537, 0.303, 0.5445]], "relaxed_in": "r²SCAN", "starting_structure": "a calculated one from the Materials Project"}, "ground_state": {"method": "r²SCAN", "program": "our DFT code", "energy_above_hull_meV_per_atom": 21, "magnetic_order": "none"}, "notes_on_the_results": {"notes": ["Within 1.5 eV of the Fermi level the density of states, per eV and atom and averaged over about 0.1 eV, is highest (0.58) at +1.30 eV. Within 1.5 eV of the Fermi level it is lowest (0.22) at −0.75 eV."]}, "run_times": {"this_property": ["Our DFT code, r²SCAN single point with density of states (74 atoms, 48 k-points, 245-point k-mesh for the density of states): 61 min on 16 vCPUs (Intel Xeon)."]}}